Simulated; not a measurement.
{"series": "Permittivity and gap: perovskite KMO₃, stress-free", "what_changes": "M", "about": "These values are gathered from the members' own records, and the series may have further members that aren't given here. A pair of members is compared in the methods that have both. The methods disagree on it if two put it in opposite orders, each by more than any stated margin, and it's otherwise too close to tell if one is within that margin. Signs are counted likewise. A percentage is null where the mean size is within the margin. Agreement between methods doesn't show that they're right.", "quantities": [{"quantity": "1000 over the mean static permittivity", "methods_and_checks": [{"for": ["Nb"], "about": "DFT in VASP at 0 K, in small ordered cells, from structures that the learned potential PET-MAD proposed. Each functional has its own relaxations. A ferroelectric cell's permittivity is that of one frozen domain. So a dopant or strain that makes it more polar can lower it here, and yet raise it at room temperature, by bringing the Curie point nearer. No such permittivity has a check against measurements. Of the checks against measurements that bear on such cells, r²SCAN+rVV10 passed 2 and missed 2, as the members' records say."}, {"for": ["Ta"], "about": "DFT in VASP at 0 K, in small ordered cells, from structures that the learned potential PET-MAD proposed. Each functional has its own relaxations. A ferroelectric cell's permittivity is that of one frozen domain. So a dopant or strain that makes it more polar can lower it here, and yet raise it at room temperature, by bringing the Curie point nearer. No such permittivity has a check against measurements. Of the checks against measurements that bear on such cells, r²SCAN+rVV10 passed 2 and missed 2, as the members' records say. "}]}, {"quantity": "the permittivity between fields of ±1 MV/cm along the most polarisable axis", "methods_and_checks": ["DFT in VASP at 0 K, in small ordered cells, from structures that the learned potential PET-MAD proposed. Each functional has its own relaxations. Of the checks against measurements that bear on such cells, r²SCAN+rVV10 passed none and missed 1, as the members' records say."]}, {"quantity": "the gap, in eV", "methods_and_checks": ["DFT in VASP at 0 K, in small ordered cells, from structures that the learned potential PET-MAD proposed. Each functional has its own relaxations, but for the hybrids and any G₀W₀, which are on the r²SCAN+rVV10 structures. Of the checks against measurements that bear on such cells, HSE06 passed 1 and missed none, as the members' records say."], "agreement": {"margin": 0.02, "all methods": {"on_each_pair's_order": {"agree": 0, "disagree": 1}}, "PBEsol against r²SCAN+rVV10": {"on_each_pair's_order": {"agree": 0, "disagree": 0, "too_close_to_tell": 1}, "mean_difference": -0.48, "mean_absolute_difference_as_percent_of_the_mean_size": 18.4}, "LDA against r²SCAN+rVV10": {"on_each_pair's_order": {"agree": 0, "disagree": 0, "too_close_to_tell": 1}, "mean_difference": -0.605, "mean_absolute_difference_as_percent_of_the_mean_size": 23.1}, "HSE06 against r²SCAN+rVV10": {"on_each_pair's_order": {"agree": 0, "disagree": 0, "too_close_to_tell": 1}, "mean_difference": 0.96, "mean_absolute_difference_as_percent_of_the_mean_size": 36.7}, "dielectric-dependent hybrid against r²SCAN+rVV10": {"on_each_pair's_order": {"agree": 0, "disagree": 0, "too_close_to_tell": 1}, "mean_difference": 1.13, "mean_absolute_difference_as_percent_of_the_mean_size": 43.2}, "G₀W₀ against r²SCAN+rVV10": {"on_each_pair's_order": {"agree": 0, "disagree": 0, "too_close_to_tell": 1}, "mean_difference": 1.22, "mean_absolute_difference_as_percent_of_the_mean_size": 46.7}}}]}